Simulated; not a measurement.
{"formula": "BiI3", "space_group": "R-3", "property": "relaxed structure and ground state", "method": {"name": "SCAN", "program": "VASP 6.6.1", "in_general": "The crystal is relaxed with density functional theory in VASP, a plane-wave PAW code, using SCAN, a meta-GGA functional, with spin. DFT starts from a learned potential's guess (PET-MAD or PET-OMat) where that lies near the starting structure, and from the starting structure too where the guess goes far. A few collinear magnetic orders are tried wherever a moment survives, and the relaxation keeps the starting symmetry unless such an order lowers it. All this is at 0 K, for perfectly ordered crystals, without zero-point energy, spin–orbit coupling, a Hubbard U or long-range dispersion forces. VASP gives the energies, forces and stresses, and our own optimiser moves the atoms and the cell, with the stress corrected for the finite cutoff.", "caveats": ["Spin–orbit coupling, which is left out, may narrow this gap. In our tests on 266 insulators with bismuth, pooled over methods from PBE and r²SCAN to hybrids and G₀W₀, it took 0.45 eV off the gap in the median, and up to 1.7."]}, "structure": {"cell": {"a": 7.656, "c": 21.43}, "sites": [["Bi", "6c", 0, 0, 0.1668], ["I", "18f", 0.0107, 0.335, 0.9177]], "relaxed_in": "SCAN", "starting_structure": "a measured one from the Crystallography Open Database", "before_relaxation": {"space_group": "R-3", "cell": {"a": 7.516, "c": 20.718}, "sites": [["Bi", "6c", 0, 0, 0.1667], ["I", "18f", 0.002, 0.3415, 0.9195]]}}, "values": {"volume_Å3_per_atom": 45.33, "density_g_per_cm3": 5.4, "formation_energy_eV_per_atom": -0.421, "band_gap_eV": 2.63, "least_direct_gap_eV": 2.66, "magnetic_order": "none"}, "measured": ["Measured at an unlisted temperature: a = 7.516 Å and c = 20.718 Å (Zeitschrift für Kristallographie 123, 67, 1966; COD 8104287). The relaxed volume is 7.3% larger. In the measured cell, the relaxed fractional coordinates put every atom within 0.11 Å of its measured place."], "notes_on_the_results": {"notes": ["Relaxed BiI₃: space group R-3, 8 atoms in the primitive cell, 45.33 Å³ per atom, 5.40 g/cm³", "Neighbours: Bi has 6 I (3 at 3.09 and 3 at 3.11 Å) [BiI₆ octahedron]. I has 2 Bi at 3.09 and 3.11 Å (91° apart).", "The strongest bonds, judged by their lengths, form layers, and the shortest contact between those is I–I at 4.34 Å.", "Formation energy: −0.421 eV per atom, from rhombohedral Bi (space group R-3m) and solid I₂ (space group Cmce).", "Magnetism: no moments survive from a start with parallel spins.", "Band gap (SCAN): 2.63 eV, indirect, from a point near k = (0.11, 0.08, 0.92) to the zone-boundary point k = (0, 0, 1.5). At their nearest, the two edges' k-points lie 0.23 Å⁻¹ apart. The least direct gap is 2.66 eV, at a point near k = (0, 0, 1). Spin–orbit coupling, which is left out, may narrow this gap. In our tests on 266 insulators with bismuth, pooled over methods from PBE and r²SCAN to hybrids and G₀W₀, it took 0.45 eV off the gap in the median, and up to 1.7. Here k is in the reciprocal axes of the conventional cell."]}, "run_times": {"this_calculation": ["VASP, SCAN single point (8 atoms, 16 k-points, spin-polarised, light settings): 1.9 min on 4 vCPUs (AMD EPYC).", "The learned potential PET-OMat, finite-difference Hessian to precondition DFT's relaxation, 2 runs (8 atoms): 7 to 12 s each on 4 vCPUs.", "VASP, SCAN relaxation (8 atoms, 16 k-points, 4 steps): 5.0 min on 4 vCPUs (AMD EPYC).", "VASP, SCAN relaxation (8 atoms, 4×4×4 k-mesh, 3 steps): 4.7 min on 16 vCPUs (AMD EPYC).", "VASP, SCAN single point with band energies (8 atoms, 3×3×3 k-mesh, bands at 98 k-points): 16 min on 4 vCPUs (AMD EPYC).", "Together these used 2.8 vCPU-hours."]}}